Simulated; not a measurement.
{"material": "amorphous As₂₃Ga₂₃Ge₂₁Se₃₃", "nominal_atomic_percent": {"As": 23.0, "Ga": 23.0, "Ge": 21.0, "Se": 33.0}, "how_its_cells_were_made": "A learned potential (a NEP) cooled 6 melts of about 100 atoms (starting temperature 1200 K) at 0.7 K/ps, under 0.3 GPa, and another, PET-MAD, annealed them. VASP, in r²SCAN+rVV10 without spin, then relaxed each glass's atoms and volume at 0 K. The melts were cooled under a load, which was chosen to bring six trial glasses near their measured densities. So fast a quench leaves more disorder than a real glass has, and the composition may really crystallise or unmix.", "cell": "Number 5 of 6. One cell's values scatter about the glass's.", "atoms_in_the_cell": {"As": 23, "Ga": 23, "Ge": 21, "Se": 33}, "structure": {"method": "A learned potential's quench, last relaxed in r²SCAN+rVV10 by our DFT code.", "cubic_cell_side_angstrom": 13.638, "positions_angstrom": {"As": [[8.1, 12.51, 10.6], [0.08, 2.64, 0.05], [8.78, 1.63, 8.83], [2.5, 0.11, 6.75], [5.1, 6.47, 8.93], [2.23, 5.26, 6.73], [7.76, 0.27, 12.59], [9.77, 12.75, 3.97], [0.65, 3.46, 6.03], [13.5, 1.16, 11.71], [4.63, 2.69, 8.46], [5.19, 11.75, 3.71], [6.15, 4.62, 5.5], [1.63, 11.46, 2.37], [6.78, 13.38, 2.76], [0.4, 12.19, 0.41], [11.27, 1.93, 11.01], [1.69, 6.38, 8.83], [10.71, 0.85, 1.54], [6.0, 12.56, 9.27], [6.59, 7.89, 3.48], [3.54, 7.72, 1.21], [5.02, 6.81, 5.04]], "Ga": [[8.3, 3.93, 9.03], [3.98, 5.99, 3.0], [11.8, 7.55, 13.28], [8.48, 5.51, 12.88], [13.03, 6.37, 7.94], [10.21, 4.87, 1.99], [3.86, 4.25, 0.02], [11.99, 13.03, 4.92], [5.27, 1.16, 12.62], [0.97, 11.84, 7.46], [11.71, 10.44, 7.58], [2.53, 10.36, 10.36], [12.89, 9.7, 10.53], [7.99, 9.03, 7.86], [11.46, 4.36, 10.9], [8.69, 7.19, 4.48], [3.63, 2.03, 2.66], [1.65, 9.01, 2.18], [4.88, 0.36, 1.31], [7.2, 10.49, 11.56], [1.33, 6.6, 4.83], [12.16, 10.67, 0.76], [4.8, 9.69, 0.4]], "Ge": [[11.94, 4.15, 4.89], [4.06, 3.62, 6.27], [1.04, 2.52, 9.97], [4.75, 12.42, 6.29], [1.83, 4.73, 10.77], [3.87, 11.74, 1.42], [9.02, 10.67, 4.89], [7.94, 12.3, 0.9], [4.23, 4.42, 10.13], [6.97, 5.42, 7.66], [13.12, 0.62, 1.41], [4.29, 13.62, 10.67], [9.9, 1.55, 13.0], [2.46, 2.05, 5.07], [9.34, 1.77, 6.26], [6.13, 7.48, 10.87], [6.52, 1.08, 8.19], [6.62, 9.97, 4.72], [2.86, 1.13, 9.01], [13.21, 2.28, 7.97], [10.27, 12.06, 1.67]], "Se": [[9.31, 5.47, 10.64], [11.14, 9.75, 12.26], [9.33, 11.0, 7.36], [11.15, 0.41, 6.97], [8.71, 3.43, 0.47], [8.21, 8.63, 10.29], [13.14, 10.93, 5.68], [9.73, 6.95, 0.77], [10.36, 8.9, 4.16], [12.9, 5.82, 12.1], [12.42, 4.41, 2.47], [1.8, 5.07, 3.08], [2.62, 10.23, 8.03], [11.69, 4.34, 8.4], [11.74, 8.33, 8.81], [13.52, 0.86, 3.79], [1.18, 8.81, 11.5], [6.28, 0.74, 5.87], [8.82, 6.92, 7.01], [5.6, 3.54, 11.99], [6.43, 6.7, 13.06], [12.9, 8.48, 1.66], [2.2, 8.75, 4.54], [8.98, 4.89, 3.99], [2.77, 12.21, 11.8], [4.85, 9.51, 11.4], [12.81, 11.86, 9.29], [5.16, 4.07, 2.06], [2.46, 2.21, 0.26], [7.34, 10.0, 0.32], [5.88, 9.59, 7.0], [12.62, 6.58, 5.53], [2.78, 6.26, 12.99]]}}, "density": {"method": "The volume that VASP's r²SCAN+rVV10 gave after the learned potential's quench.", "known_error": "It was about 4% under the measured density in 32 chalcogenide glasses and films.", "g_per_cm3": 4.88}, "thermal_conductivity": {"method": "Calculated by the harmonic theory of Allen and Feldman, in r²SCAN+rVV10 without spin, by our plane-wave PAW DFT code. That relaxed the cell's atoms again at its volume, to 0.003 eV/Å, and found its force constants by perturbation theory, at 420 eV and Γ. They were interpolated to 4×4×4 wavevectors, with the long-ranged forces of the Born charges. A mode's diffusivity sums its couplings to the others by the heat flux, and we gave that sum's delta function a Gaussian's standard deviation of 0.52 meV, which is four spacings of the lower half of the modes. The modes have Bose–Einstein statistics, and the structure is frozen at every temperature. Anharmonicity, the long free paths of sound waves, any electrons' heat and a film's interfaces are left out.", "known_error": "It usually reads low, and it failed its check on changes. For about 35 chalcogenide glasses and films at room temperature, it gave a median of about 0.75 of the measured value, and 0.6 to 1.15 for eight in ten. Most bulk selenides read about 0.7, as did Ge₂Sb₂Te₅, the best-measured film, while one laboratory's films and two Te-rich glasses mostly read high. It followed the changes among bulk Ge–Ga–Se glasses, but among like tellurides it did worse than assuming none. Other temperatures are unchecked, and many such glasses soften or crystallise below 600 K.", "at_300_k_w_per_m_k": 0.237, "along_x_y_and_z_at_300_k_w_per_m_k": [0.232, 0.242, 0.237], "by_temperature_w_per_m_k": {"100 K": 0.205, "150 K": 0.223, "200 K": 0.231, "250 K": 0.235, "300 K": 0.237, "400 K": 0.239, "500 K": 0.241, "600 K": 0.241}}, "dielectric_response": {"method": "Perturbation theory in r²SCAN+rVV10 by our DFT code, on one shifted k-point, with the ions' part from the harmonic modes at Γ. One soft mode can dominate that part in a cell.", "known_error": "These weren't checked against measurements, and defect levels in a quenched cell's gap can inflate them. In 99 chalcogenide cells the electronic constant was a median 6% above that of a method in VASP, and the static one 9%. In this cell, the program warned that the k-points may be too few for this response.", "electronic_dielectric_constant": 12.0, "static_dielectric_constant": 17.3, "mean_born_charges_e": {"As": -0.87, "Ga": 2.39, "Ge": 1.36, "Se": -1.93}}, "run_times": ["r²SCAN+rVV10 relaxation, perturbation theory with a field and Allen–Feldman sums in our DFT code (100 atoms): 2,928 s on 16 vCPUs (AMD EPYC)."]}